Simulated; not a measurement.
{"formula": "CaF2", "space_group": "Fm-3m", "property": "a dopant's or impurity's charge states, levels and formation energy", "of": {"defect": "Se on F's site"}, "series": ["Guests on F's site in CaF2 (Fm-3m)", "Se on F's site in different crystals"], "results": {"r²SCAN": {"method": {"name": "r²SCAN supercell at one k-point, searched from several starting structures in PBEsol, corrected for its size, and set against HSE06's band edges, with the energies of the states that are stable or nearly so from a larger supercell of 117 atoms", "program": "VASP 6.6.1 for the supercells and the alignment of the band edges, and our DFT code for the host's permittivities, gap in HSE06 and competing phases, with our own scripts for the search, the relaxations and the size correction", "known_error": "As it's run here, 23 levels of single acceptors were 0.20 eV from measured ones on average, or 48% of their mean depth, and mostly too deep. It gave no value for 1 more, which may be the harder ones. The tests of the method as it's run here weren't blind: the calculation, and our rules for which values count, were refined after results on those cases had been seen, though nothing was fitted to them. With earlier builds and no larger supercell, a blind test missed our pass mark on 15 acceptors, whose depths were 0.20 eV from measured ones on average (75% of the mean depth), and mostly too large. Formation energies were checked only for 8 interstitial 3d metals in Si, and were 0.43 eV (16%) from measured ones on average, and mostly too low.", "formation_energies": "They are VASP's, all lowered by 0.18 eV, which is our DFT code's difference from it on single points at a charge of 0, each with its own elements. That is because VASP's PAW files here are lighter. At a charge of +5 the shifted energy still lies about 0.34 eV above our DFT code's."}, "values": {"host_band_gap_in_HSE06_eV": 9.44, "stable_charges": [5, 3, 2, 1, 0, -1], "further_charges_may_be_stable": true, "transition_levels": [{"charges": "+5/+3", "above_valence_band_eV": 1.38, "below_conduction_band_eV": 8.06}, {"charges": "+3/+2", "above_valence_band_eV": 2.84, "below_conduction_band_eV": 6.6}, {"charges": "+2/+1", "above_valence_band_eV": 2.94, "below_conduction_band_eV": 6.5}, {"charges": "+1/0", "above_valence_band_eV": 4.05, "below_conduction_band_eV": 5.4}, {"charges": "0/-1", "above_valence_band_eV": 5.11, "below_conduction_band_eV": 4.34}], "formation_energy_with_fermi_level_at_valence_band_top_eV": {"+5": -8.35, "+4": -6.78, "+3": -5.59, "+2": -2.75, "+1": 0.2, "0": 4.24, "-1": 9.35}, "formation_energy_with_fermi_level_in_mid_gap_eV": 4.24, "growth_for_these_energies": {"favours_the_defect": "most", "chemical_potentials_from_elements_at_0_K_eV": {"Se": 0.0, "F": -4.05}, "in_equilibrium_with": ["elemental Se", "solid CaSe from the Materials Project"]}, "unpaired_electrons": {"+5": 0, "+3": 0, "+2": 1, "+1": 0, "0": 1, "-1": 0}, "capture_of_a_carrier": {"charge_before": -1, "captures": "hole", "zero_phonon_line_eV": 5.11, "relaxation_energy_eV": 1.29, "mean_phonon_energy_meV": 46, "huang_rhys_factor": 28.0, "classical_barrier_to_nonradiative_capture_eV": 2.83, "emission_peak_if_radiative_eV": 3.82, "emission_width_at_300_K_eV": 0.68}}, "bader_charges": {"method": "Bader's partition of r²SCAN's density in our DFT code, on VASP's structures and spins, in units of e. They are usually much smaller than formal charges.", "by_the_cell's_charge": {"+5": {"guest": 2.32, "atom_that_it_replaces": -0.85, "nearest_neighbours": [{"element": "F", "count": 6, "mean_charge": -0.68, "in_the_perfect_crystal": -0.85}]}, "+3": {"guest": 1.15, "atom_that_it_replaces": -0.85, "nearest_neighbours": [{"element": "F", "count": 4, "mean_charge": -0.71, "in_the_perfect_crystal": -0.85}]}, "+2": {"guest": 0.53, "atom_that_it_replaces": -0.85, "nearest_neighbours": [{"element": "F", "count": 3, "mean_charge": -0.74, "in_the_perfect_crystal": -0.85}]}, "+1": {"guest": -0.06, "atom_that_it_replaces": -0.85, "nearest_neighbours": [{"element": "F", "count": 2, "mean_charge": -0.75, "in_the_perfect_crystal": -0.85}]}, "0": {"guest": -0.65, "atom_that_it_replaces": -0.85, "nearest_neighbours": [{"element": "Ca", "count": 4, "mean_charge": 1.64, "in_the_perfect_crystal": 1.69}, {"element": "F", "count": 6, "mean_charge": -0.84, "in_the_perfect_crystal": -0.85}]}, "−1": {"guest": -1.29, "atom_that_it_replaces": -0.85, "nearest_neighbours": [{"element": "Ca", "count": 4, "mean_charge": 1.62, "in_the_perfect_crystal": 1.69}, {"element": "F", "count": 6, "mean_charge": -0.85, "in_the_perfect_crystal": -0.85}]}}}, "second_code": {"method": "Our DFT code repeated the stable states in r²SCAN as single points on VASP's structures and spins, with its own PAW files and its own energies of the elements. It then searched each for a lower electronic state, with the spin free and the atoms held. The structures, the band edges, any change in a larger supercell and any hydrogen-like estimate are taken from the first calculation, so those aren't checked.", "levels_above_valence_band": {"(+5/+3)": {"VASP_eV": 1.38, "dft_eV": 1.48, "difference_as_percent_of_the_gap": 1.0}, "(+3/+2)": {"VASP_eV": 2.84, "dft_eV": 2.93, "difference_as_percent_of_the_gap": 0.9}, "(+2/+1)": {"VASP_eV": 2.94, "dft_eV": 2.96, "difference_as_percent_of_the_gap": 0.2}, "(+1/0)": {"VASP_eV": 4.05, "dft_eV": 4.08, "difference_as_percent_of_the_gap": 0.4}, "(0/−1)": {"VASP_eV": 5.11, "dft_eV": 5.06, "difference_as_percent_of_the_gap": -0.5}}, "formation_energy_from_the_elements_in_mid_gap": {"VASP_eV": 8.47, "dft_eV": 8.29, "difference_as_percent": -2.2}, "search_by_charge": {"+5": "It found no state more than 0.05 eV lower.", "+3": "It found no state more than 0.05 eV lower.", "+2": "It found no state more than 0.05 eV lower.", "+1": "It found no state more than 0.05 eV lower.", "0": "It found no state more than 0.05 eV lower.", "−1": "It found no state more than 0.05 eV lower."}}, "g0w0": {"method": "Our DFT code ran G₀W₀ from r²SCAN, without spin–orbit coupling, on the host's own cell, with a k-mesh of 4×4×4, and on the defect's closed shells, with the supercell's 60 sites and one k-point. A closed shell's quasiparticle gives the level with the atoms held, and our own code corrects that for the cell's size, taking its charge as a point. VASP's energy of the relaxation that follows is added where an electron leaves, and subtracted where one arrives. A level that takes several electrons at once is the mean of its steps. These levels weren't converged in the cell's size or checked against measurements, and a d or f level can depend strongly on the functional from which G₀W₀ starts.", "host's_gap_eV": 11.57, "levels": {"(+5/+3)": {"r²SCAN's_level_as_percent_of_HSE06's_gap": 15, "G₀W₀'s_level_above_its_valence_band_eV": 2.45, "as_percent_of_its_gap": 21, "steps": [{"from_charge": 5, "to_charge": 4, "G₀W₀'s_level_with_the_atoms_held_eV": 5.87, "r²SCAN's_relaxation_energy_eV": 3.0, "change_in_a_larger_supercell_eV": -0.13}, {"from_charge": 3, "to_charge": 4, "G₀W₀'s_level_with_the_atoms_held_eV": 0.45, "r²SCAN's_relaxation_energy_eV": 1.92, "change_in_a_larger_supercell_eV": -0.22}]}, "(+3/+2)": {"r²SCAN's_level_as_percent_of_HSE06's_gap": 30, "G₀W₀'s_level_above_its_valence_band_eV": 4.14, "as_percent_of_its_gap": 36, "steps": [{"from_charge": 3, "to_charge": 2, "G₀W₀'s_level_with_the_atoms_held_eV": 7.46, "r²SCAN's_relaxation_energy_eV": 3.25, "change_in_a_larger_supercell_eV": -0.07}]}, "(+2/+1)": {"r²SCAN's_level_as_percent_of_HSE06's_gap": 31, "G₀W₀'s_level_above_its_valence_band_eV": 4.18, "as_percent_of_its_gap": 36, "steps": [{"from_charge": 1, "to_charge": 2, "G₀W₀'s_level_with_the_atoms_held_eV": 2.59, "r²SCAN's_relaxation_energy_eV": 1.62, "change_in_a_larger_supercell_eV": -0.03}]}, "(+1/0)": {"r²SCAN's_level_as_percent_of_HSE06's_gap": 43, "G₀W₀'s_level_above_its_valence_band_eV": 5.43, "as_percent_of_its_gap": 47, "steps": [{"from_charge": 1, "to_charge": 0, "G₀W₀'s_level_with_the_atoms_held_eV": 8.76, "r²SCAN's_relaxation_energy_eV": 3.31, "change_in_a_larger_supercell_eV": -0.03}]}, "(0/−1)": {"r²SCAN's_level_as_percent_of_HSE06's_gap": 54, "G₀W₀'s_level_above_its_valence_band_eV": 6.65, "as_percent_of_its_gap": 57, "steps": [{"from_charge": -1, "to_charge": 0, "G₀W₀'s_level_with_the_atoms_held_eV": 5.34, "r²SCAN's_relaxation_energy_eV": 1.29, "change_in_a_larger_supercell_eV": 0.03}]}}}}, "HSE06": {"method": {"name": "HSE06 supercell at one k-point, with the atoms relaxed from where r²SCAN left them after a search in PBEsol, and corrected for its size, with r²SCAN's changes of energy in a larger supercell of 117 atoms", "program": "Our DFT code, after the semilocal runs in VASP 6.6.1, with our own scripts for the search, the relaxations and the size correction", "known_error": "As it's run here, 22 levels of single acceptors were 0.12 eV from measured ones on average, or 29% of their mean depth. It gave no value for 2 more, which may be the harder ones. The tests of the method as it's run here weren't blind: the calculation, and our rules for which values count, were refined after results on those cases had been seen, though nothing was fitted to them."}, "values": {"host_band_gap_eV": 9.44, "stable_charges": [5, 3, 1, 0, -1], "further_charges_may_be_stable": true, "transition_levels": [{"charges": "+5/+3", "above_valence_band_eV": 1.56, "below_conduction_band_eV": 7.88}, {"charges": "+3/+1", "above_valence_band_eV": 3.02, "below_conduction_band_eV": 6.42}, {"charges": "+1/0", "above_valence_band_eV": 4.26, "below_conduction_band_eV": 5.18}, {"charges": "0/-1", "above_valence_band_eV": 5.09, "below_conduction_band_eV": 4.36}], "capture_of_a_carrier": {"charge_before": -1, "captures": "hole", "zero_phonon_line_eV": 5.09, "relaxation_energy_eV": 1.35, "mean_phonon_energy_meV": 47, "huang_rhys_factor": 28.5, "classical_barrier_to_nonradiative_capture_eV": 2.6, "emission_peak_if_radiative_eV": 3.74, "emission_width_at_300_K_eV": 0.7}}}, "DD-RSH-CAM": {"method": {"name": "DD-RSH-CAM supercell at one k-point, with the atoms relaxed from where r²SCAN left them after a search in PBEsol, and corrected for its size, with r²SCAN's changes of energy in a larger supercell of 117 atoms", "program": "Our DFT code, after the semilocal runs in VASP 6.6.1, with our own scripts for the search, the relaxations and the size correction", "known_error": "As it's run here, 20 levels of single acceptors were 0.53 eV from measured ones on average, or 122% of their mean depth, and mostly too deep. We count that as a miss. It gave no value for 4 more, which may be the harder ones. The tests of the method as it's run here weren't blind: the calculation, and our rules for which values count, were refined after results on those cases had been seen, though nothing was fitted to them."}, "values": {"host_band_gap_eV": 13.34, "stable_charges": [5, 3, 1, 0, -1], "further_charges_may_be_stable": true, "transition_levels": [{"charges": "+5/+3", "above_valence_band_eV": 4.21, "below_conduction_band_eV": 9.13}, {"charges": "+3/+1", "above_valence_band_eV": 5.69, "below_conduction_band_eV": 7.65}, {"charges": "+1/0", "above_valence_band_eV": 6.84, "below_conduction_band_eV": 6.5}, {"charges": "0/-1", "above_valence_band_eV": 7.86, "below_conduction_band_eV": 5.48}], "capture_of_a_carrier": {"charge_before": -1, "captures": "hole", "zero_phonon_line_eV": 7.86, "relaxation_energy_eV": 1.37, "mean_phonon_energy_meV": 48, "huang_rhys_factor": 28.5, "classical_barrier_to_nonradiative_capture_eV": 7.67, "emission_peak_if_radiative_eV": 6.49, "emission_width_at_300_K_eV": 0.71}}}}, "agreement": "The functionals r²SCAN, HSE06 and DD-RSH-CAM agree that this defect can turn positive (a donor level) or negative (an acceptor level), but not on its charges: in r²SCAN it is stable at a charge of +5, +3, +2, +1, 0 and −1; in HSE06 and DD-RSH-CAM at +5, +3, +1, 0 and −1. A level counts here however deep it is, and needn't dope the crystal. Further charges may be stable in each. Of the levels that can be compared, (+5/+3) differs most: r²SCAN, HSE06 and DD-RSH-CAM put it 15%, 17% and 32% of the way up their gaps, and differ by 17% of the gap. These results aren't independent: the hybrids start from r²SCAN's structures and spins, or from each other's, and try no other charge, and r²SCAN takes HSE06's band edges.", "formation_energy_from_the_elements_in_mid_gap": {"about": "The guest comes from its element at 0 K, and any atom that it replaces returns to its own, so no compound limits their chemical potentials. The Fermi level is in the middle of HSE06's gap, and each method has its own lowest charge there. The elements have r²SCAN's structures and magnetic orders in each method, but for weak moments and moves worth under 0.05 eV, and any change that r²SCAN found in a larger supercell is added in each. Unless it's noted otherwise, the r²SCAN and rev-vdW-DF2 values are VASP's, shifted by our DFT code's difference from it on single points in r²SCAN. The HSE06 value comes from the same code and supercells as its levels, with no dispersion forces. The rev-vdW-DF2 value comes from single points in VASP on r²SCAN's structures and spins, at each charge within 0.5 eV of the lowest in r²SCAN. HSE06's and rev-vdW-DF2's formation energies haven't been checked against measurements.", "r²SCAN": {"program": "VASP, shifted towards our DFT code", "charge": 0, "energy_eV": 8.29}, "HSE06": {"program": "our DFT code", "charge": 0, "energy_eV": 8.29, "by_charge_with_fermi_level_at_valence_band_top_eV": {"+5": -5.15, "+3": -2.03, "+1": 4.02, "0": 8.29, "−1": 13.37}}, "rev-vdW-DF2": {"program": "VASP, shifted towards our DFT code", "charge": 0, "energy_eV": 8.18}, "agreement": {"on_the_sign": "they agree", "spread_eV": 0.11, "spread_as_percent_of_the_mean_size": 1}}, "explaining_quantities": {"about": "These are for the first supercell, and the charges that came out stable, except those whose energy is only an estimate. Each functional relaxes from the last one's structure, and stops once it's predicted to gain under 8 meV more (16 in r²SCAN, after its first step), so distances may be a few hundredths of an Å off its own minimum, or still the last one's. One k-point can split bonds that should be equal, by as much as 6% for a soft centre in a narrow gap, and so a splitting of that size doesn't show a real distortion. A guest's move off its site may be false too. Orbitals are Kohn–Sham ones at the supercell's one k-point, which misses the band edges, and count from that functional's own valence-band top with no correction for the cell's charge, so they aren't transition levels. The nearest atoms needn't all be bonded.", "host_band_edges_on_r²SCAN's_structure_with_the_mean_potentials_aligned": {"r²SCAN": {"valence_band_top_eV": 0.0, "conduction_band_bottom_eV": 8.04}, "HSE06": {"valence_band_top_eV": -1.04, "conduction_band_bottom_eV": 8.41}}, "host_static_permittivity_in_r²SCAN_principal_values": [7.2, 7.2, 7.2], "r²SCAN": {"moments_and_shares": "within VASP's atomic spheres", "nearest_atoms_of_the_replaced_atom_Å": {"Ca": [2.35, 2.35, 2.35, 2.35], "F": [2.72, 2.72, 2.72, 2.72, 2.72, 2.72]}, "by_charge": {"+5": {"nearest_atoms_Å": {"F": [1.85, 1.85, 1.87, 2.02, 2.04, 2.1, 2.43], "Ca": [3.09, 3.09, 3.13]}, "guest_off_its_site_Å": 2.14, "largest_move_of_a_host_atom_Å": 1.06, "the_cell's_moment_μB": 0, "highest_filled_orbital": {"eV": -0.2, "percent_on_the_guest": 0}, "lowest_empty_orbital": {"eV": 4.41, "percent_on_the_guest": 56}}, "+3": {"nearest_atoms_Å": {"F": [1.97, 1.99, 2.0, 2.01, 2.86, 2.87, 3.02], "Ca": [2.7, 3.08, 3.13]}, "guest_off_its_site_Å": 1.79, "largest_move_of_a_host_atom_Å": 1.17, "the_cell's_moment_μB": 0, "highest_filled_orbital": {"eV": 1.42, "percent_on_the_guest": 62}, "lowest_empty_orbital": {"eV": 4.94, "percent_on_the_guest": 57}}, "+2": {"nearest_atoms_Å": {"F": [1.98, 1.98, 2.36, 2.74, 3.03, 3.03, 3.2], "Ca": [2.64, 2.94, 2.96]}, "guest_off_its_site_Å": 1.6, "largest_move_of_a_host_atom_Å": 0.77, "the_cell's_moment_μB": 1, "moment_on_the_guest_μB": 0.48, "highest_filled_orbital": {"eV": 1.67, "percent_on_the_guest": 54}, "lowest_empty_orbital": {"eV": 3.22, "percent_on_the_guest": 61}}, "+1": {"nearest_atoms_Å": {"F": [2.1, 2.11, 2.89, 2.9, 2.9, 2.91], "Ca": [2.66, 2.67, 2.69, 2.7]}, "guest_off_its_site_Å": 0.04, "largest_move_of_a_host_atom_Å": 0.66, "the_cell's_moment_μB": 0, "highest_filled_orbital": {"eV": 2.44, "percent_on_the_guest": 67}, "lowest_empty_orbital": {"eV": 5.18, "percent_on_the_guest": 59}}, "0": {"nearest_atoms_Å": {"Ca": [2.64, 2.64, 2.66, 2.66], "F": [2.7, 2.7, 2.87, 2.89, 2.9, 2.92]}, "guest_off_its_site_Å": 0.01, "largest_move_of_a_host_atom_Å": 0.31, "the_cell's_moment_μB": 1, "moment_on_the_guest_μB": 0.51, "highest_filled_orbital": {"eV": 2.96, "percent_on_the_guest": 71}, "lowest_empty_orbital": {"eV": 3.99, "percent_on_the_guest": 70}}, "-1": {"nearest_atoms_Å": {"Ca": [2.58, 2.58, 2.58, 2.58], "F": [2.92, 2.92, 2.96, 2.96, 2.96, 2.96]}, "guest_off_its_site_Å": 0.0, "largest_move_of_a_host_atom_Å": 0.25, "the_cell's_moment_μB": 0, "highest_filled_orbital": {"eV": 3.91, "percent_on_the_guest": 73}, "lowest_empty_orbital": {"eV": 8.72, "percent_on_the_guest": 2}}}}, "HSE06": {"moments_and_shares": "Hirshfeld's and Voronoi's, in our DFT code", "nearest_atoms_of_the_replaced_atom_Å": {"Ca": [2.35, 2.35, 2.35, 2.35], "F": [2.72, 2.72, 2.72, 2.72, 2.72, 2.72]}, "by_charge": {"+5": {"nearest_atoms_Å": {"F": [1.8, 1.8, 1.82, 2.01, 2.04, 2.08, 2.52], "Ca": [3.12, 3.13, 3.14]}, "guest_off_its_site_Å": 2.08, "largest_move_of_a_host_atom_Å": 1.05, "the_cell's_moment_μB": 0, "highest_filled_orbital": {"eV": -0.15, "percent_on_the_guest": 14}, "lowest_empty_orbital": {"eV": 6.52, "percent_on_the_guest": 45}}, "+3": {"nearest_atoms_Å": {"F": [1.94, 1.97, 1.98, 2.0, 2.9, 2.9, 3.03], "Ca": [2.69, 3.1, 3.13]}, "guest_off_its_site_Å": 1.8, "largest_move_of_a_host_atom_Å": 1.25, "the_cell's_moment_μB": 0, "highest_filled_orbital": {"eV": 1.92, "percent_on_the_guest": 61}, "lowest_empty_orbital": {"eV": 6.87, "percent_on_the_guest": 48}}, "+1": {"nearest_atoms_Å": {"F": [2.08, 2.09, 2.89, 2.9, 2.9, 2.91], "Ca": [2.67, 2.69, 2.69, 2.7]}, "guest_off_its_site_Å": 0.03, "largest_move_of_a_host_atom_Å": 0.68, "the_cell's_moment_μB": 0, "highest_filled_orbital": {"eV": 2.98, "percent_on_the_guest": 66}, "lowest_empty_orbital": {"eV": 7.06, "percent_on_the_guest": 50}}, "0": {"nearest_atoms_Å": {"Ca": [2.64, 2.65, 2.67, 2.67], "F": [2.7, 2.7, 2.89, 2.91, 2.92, 2.94]}, "guest_off_its_site_Å": 0.02, "largest_move_of_a_host_atom_Å": 0.31, "the_cell's_moment_μB": 1, "moment_on_the_guest_μB": 0.7, "highest_filled_orbital": {"eV": 3.41, "percent_on_the_guest": 69}, "lowest_empty_orbital": {"eV": 5.43, "percent_on_the_guest": 66}}, "-1": {"nearest_atoms_Å": {"Ca": [2.58, 2.58, 2.58, 2.59], "F": [2.93, 2.93, 2.98, 2.98, 2.98, 2.98]}, "guest_off_its_site_Å": 0.01, "largest_move_of_a_host_atom_Å": 0.26, "the_cell's_moment_μB": 0, "highest_filled_orbital": {"eV": 4.43, "percent_on_the_guest": 68}, "lowest_empty_orbital": {"eV": 10.13, "percent_on_the_guest": 1}}}}, "DD-RSH-CAM": {"moments_and_shares": "Hirshfeld's and Voronoi's, in our DFT code", "nearest_atoms_of_the_replaced_atom_Å": {"Ca": [2.35, 2.35, 2.35, 2.35], "F": [2.72, 2.72, 2.72, 2.72, 2.72, 2.72]}, "by_charge": {"+5": {"nearest_atoms_Å": {"F": [1.72, 1.73, 1.75, 1.98, 2.04, 2.12, 2.6], "Ca": [3.13, 3.13, 3.13]}, "guest_off_its_site_Å": 2.03, "largest_move_of_a_host_atom_Å": 1.08, "the_cell's_moment_μB": 0, "highest_filled_orbital": {"eV": 0.66, "percent_on_the_guest": 25}, "lowest_empty_orbital": {"eV": 11.07, "percent_on_the_guest": 45}}, "+3": {"nearest_atoms_Å": {"F": [1.89, 1.93, 1.94, 1.98, 2.94, 2.94, 3.03], "Ca": [2.69, 3.11, 3.13]}, "guest_off_its_site_Å": 1.82, "largest_move_of_a_host_atom_Å": 1.32, "the_cell's_moment_μB": 0, "highest_filled_orbital": {"eV": 2.95, "percent_on_the_guest": 65}, "lowest_empty_orbital": {"eV": 11.5, "percent_on_the_guest": 46}}, "+1": {"nearest_atoms_Å": {"F": [2.04, 2.06, 2.9, 2.91, 2.92, 2.93], "Ca": [2.68, 2.69, 2.7, 2.71]}, "guest_off_its_site_Å": 0.04, "largest_move_of_a_host_atom_Å": 0.72, "the_cell's_moment_μB": 0, "highest_filled_orbital": {"eV": 4.22, "percent_on_the_guest": 69}, "lowest_empty_orbital": {"eV": 11.57, "percent_on_the_guest": 49}}, "0": {"nearest_atoms_Å": {"Ca": [2.67, 2.67, 2.68, 2.68], "F": [2.74, 2.74, 2.91, 2.93, 2.95, 2.97]}, "guest_off_its_site_Å": 0.01, "largest_move_of_a_host_atom_Å": 0.33, "the_cell's_moment_μB": 1, "moment_on_the_guest_μB": 0.73, "highest_filled_orbital": {"eV": 4.56, "percent_on_the_guest": 72}, "lowest_empty_orbital": {"eV": 9.43, "percent_on_the_guest": 67}}, "-1": {"nearest_atoms_Å": {"Ca": [2.59, 2.59, 2.6, 2.6], "F": [2.94, 2.94, 3.0, 3.0, 3.0, 3.0]}, "guest_off_its_site_Å": 0.0, "largest_move_of_a_host_atom_Å": 0.3, "the_cell's_moment_μB": 0, "highest_filled_orbital": {"eV": 5.86, "percent_on_the_guest": 71}, "lowest_empty_orbital": {"eV": 14.07, "percent_on_the_guest": 1}}}}}, "structure": {"host": {"relaxed_in": "r²SCAN", "relaxed_by": "our DFT code", "cell": {"a": 5.438}, "sites": [["Ca", "4a", 0, 0, 0], ["F", "8c", 0.25, 0.25, 0.25]], "starting_structure": "a measured one from the Crystallography Open Database"}, "defect_in_r²SCAN": {"supercell_vectors_Å": [[-2.719, 5.438, 8.157], [8.157, 5.438, 2.719], [-8.157, 5.438, -2.719]], "the_16_nearest_atoms_from_the_guest_by_charge_Å": {"+5": [["F", -1.26, -1.28, 0.4], ["F", -1.23, 0.55, -1.27], ["F", 0.58, -1.25, -1.27], ["F", -1.18, 1.11, 1.2], ["F", 1.12, -1.19, 1.23], ["F", 1.2, 1.25, -1.19], ["F", 1.39, 1.44, 1.39], ["Ca", 3.07, 0.27, 0.2], ["Ca", 0.2, 0.25, 3.08], ["Ca", 0.22, 0.22, -3.11], ["Ca", -3.12, 0.2, 0.12], ["Ca", 0.19, -3.18, 0.11], ["Ca", 0.25, 3.17, 0.13], ["F", -1.24, -1.23, -3.85], ["F", -3.84, -1.25, -1.34], ["F", 3.92, -1.18, -1.26]], "+3": [["F", 1.28, 1.25, -0.81], ["F", -1.25, 1.51, -0.37], ["F", 1.45, -1.3, -0.43], ["F", -1.23, -1.27, 0.97], ["Ca", 0.27, 0.16, -2.68], ["F", -1.29, 1.35, 2.16], ["F", 1.4, -1.3, 2.15], ["F", 1.58, 1.56, 2.06], ["Ca", -2.94, 0.31, 0.86], ["Ca", 0.35, -2.99, 0.85], ["Ca", 2.99, 0.11, 0.91], ["Ca", 0.19, 3.02, 0.87], ["Ca", 0.25, 0.24, 3.51], ["F", -1.22, -1.31, -3.25], ["F", -1.23, 1.57, -3.34], ["F", -3.72, -1.21, -0.62]], "+2": [["F", 1.55, 0.27, 1.2], ["F", -1.19, 0.36, -1.54], ["F", 1.57, 0.78, -1.58], ["Ca", 0.36, 2.56, -0.49], ["F", -1.21, -2.17, 1.15], ["Ca", 0.31, -1.15, 2.69], ["Ca", -2.72, -1.12, -0.35], ["F", 1.61, -2.31, 1.12], ["F", -1.16, -2.26, -1.66], ["F", 1.64, -2.17, -1.69], ["Ca", 3.04, -0.97, -0.31], ["Ca", 0.28, -0.95, -3.07], ["F", -1.12, 3.22, 1.03], ["Ca", 0.24, -3.59, -0.31], ["F", -1.12, 0.44, 3.49], ["F", -3.61, 0.43, 1.04]], "+1": [["F", -0.03, -0.01, 2.1], ["F", 0.03, 0.0, -2.11], ["Ca", -1.59, -1.63, -1.36], ["Ca", 1.6, 1.64, -1.37], ["Ca", 1.6, -1.63, 1.43], ["Ca", -1.59, 1.64, 1.44], ["F", 0.0, 2.89, 0.05], ["F", -2.9, -0.03, 0.03], ["F", 0.0, -2.9, 0.04], ["F", 2.9, -0.04, 0.06], ["F", -2.64, -0.06, -2.71], ["F", 2.72, 0.09, -2.66], ["F", -0.05, -2.71, -2.68], ["F", 2.63, -0.06, 2.8], ["F", 0.08, 2.71, -2.72], ["F", -2.7, 0.09, 2.75]], "0": [["Ca", -1.51, 1.56, 1.49], ["Ca", -1.54, -1.58, -1.45], ["Ca", 1.54, 1.57, -1.5], ["Ca", 1.56, -1.58, 1.46], ["F", 0.01, 0.03, 2.7], ["F", 0.02, 0.03, -2.7], ["F", 0.01, 2.87, 0.0], ["F", -2.89, -0.07, -0.02], ["F", 0.01, -2.9, 0.0], ["F", 2.92, -0.08, 0.03], ["F", -2.74, 0.04, 2.7], ["F", -2.69, -0.06, -2.75], ["F", 2.77, 0.04, -2.7], ["F", -0.03, -2.75, -2.72], ["F", 0.05, -2.75, 2.72], ["F", -2.73, 2.75, 0.01]], "-1": [["Ca", -1.49, -1.51, -1.47], ["Ca", -1.48, 1.5, 1.49], ["Ca", 1.48, 1.5, -1.49], ["Ca", 1.49, -1.5, 1.49], ["F", -0.01, 2.92, 0.01], ["F", -0.01, -2.92, 0.0], ["F", 0.01, 0.03, -2.96], ["F", -2.96, -0.02, 0.01], ["F", 2.96, -0.03, 0.01], ["F", 0.01, 0.01, 2.96], ["F", -2.73, -0.03, -2.75], ["F", 2.73, 2.75, -0.02], ["F", -0.02, -2.75, -2.73], ["F", -2.75, 0.03, 2.73], ["F", -2.74, 2.75, 0.02], ["F", 2.76, 0.02, -2.73]]}}}, "notes": {"on all the methods": ["Charges from +5 to −1 were calculated, in a supercell of 60 atoms whose images lie 10.2 Å apart. There, at one mean-value k-point, away from Γ, VASP relaxed 111 defect structures with PBEsol, and then, with r²SCAN, the best at each charge that the defect held. A relaxation stops, often at its first step in the second functional, once it is predicted to gain under 4 meV more in the first or 8 meV in the second (16 after its first step), and that gain is counted. One that runs out of steps may have up to 50 meV left. The size correction (after Kumagai and Oba) uses a static permittivity of 7.2. Of the structures in PBEsol, 68 began from random distortions, at charges of +5, +4, +3, +2, +1, 0 and −1, and two of these came to no usable end. Where PBEsol left other forms near the best there, the lowest few were relaxed in r²SCAN too. Last, 17 in PBEsol began from the best structure of a nearby charge. That stage found no clearly lower state that is counted. Since the first supercell's size can decide between close structures, two more of them, at a charge of +2, were relaxed in r²SCAN in a larger one too. So was one that came of relaxing a winner's structure at a nearby charge in the first supercell, at a charge of +1. For the charge +2 such a structure lies 0.12 eV (1% of HSE06's gap) below the earlier choice there, and 0.03 eV below it in the first supercell. It takes that one's place in both cells. A structure that was replaced didn't go on to the hybrids, in which it could be the lower.", "No charge more positive than +5 was calculated, though it may reach one, so a level may be missing, and the formation energy too high.", "Only the nearest neighbours are listed, so longer bonds may be left out.", "Every value leaves out spin–orbit coupling, which in r²SCAN hardly changes the host's gap.", "The host was relaxed with its symmetry kept. On a coarser k-mesh that both codes took, VASP's gap with the supercell's PAW files differs from our DFT code's in HSE06 by −0.006 eV (−0.1%), and in DD-RSH-CAM by −0.030 eV (−0.2%).", "DD-RSH-CAM's share of exact exchange comes from the electronic permittivity in r²SCAN, and wasn't made self-consistent. Fitted to the screening in the random-phase approximation on r²SCAN's bands, its inverse range is 1.51 Å⁻¹.", "The search can still miss a lower structure. In 91 settled defects of a random sample, twelve further random starting structures at each charge that they held lowered the least energy at some Fermi level by over 0.1 eV in 11, in r²SCAN's first supercell. The median of those falls was 0.4 eV (17% of the gap), and the largest 1.9 eV. Counting unstable charges too, 27 of 424 states fell by over 0.1 eV. This record's values include no such further random structures.", "To scale any error here, 0.1 eV is 1.1% of this crystal's gap in HSE06. The tests and other runs of ours that the methods' notes cite mostly used earlier builds of the programs."], "on r²SCAN": ["Aligned by the mean electrostatic potential, HSE06's valence-band top lies 1.04 eV below r²SCAN's, and its conduction-band bottom 0.37 eV above r²SCAN's, whose gap is 8.04 eV with the supercell's settings. Unless it is said below, a deep level stays put while those edges move, so its depth changes by that edge's shift.", "With r²SCAN, VASP also relaxed the states that are stable or nearly so in a larger supercell, of 117 atoms whose images lie 12.8 Å apart, and corrected them likewise. That changed their energies by +0.40 eV at +5, +0.27 eV at +4, +0.05 eV at +3, −0.02 eV at +2, −0.05 eV at +1, −0.08 eV at 0 and −0.05 eV at −1. The results include those changes, while the structures and the relaxation that follows a capture are the first cell's. Any other charge takes the change of the nearest one that was repeated, or of that one's earlier structure where the larger cell chose another. Counting from the valence-band top, and with the structures that the larger cell chose, the first cell alone gave (+5/+3) at 1.56 eV; (+3/+2) at 2.92 eV; (+2/+1) at 2.97 eV; (+1/0) at 4.07 eV; (0/−1) at 5.08 eV. A still larger cell might move (+5/+3) by up to as much again, either way.", "The level (+5/+3) takes more than one electron at once (negative U), and there the charge +4 lies 0.19 eV higher.", "At a charge of −1, it has 4 Ca at 2.58 Å and 6 F at 2.92 to 2.96 Å, where F had 4 Ca at 2.35 Å and 6 F at 2.72 Å. At a charge of 0, with one unpaired electron and 74% of the atoms' spin on one Se, it has 4 Ca at 2.64 to 2.66 Å and 6 F at 2.70 to 2.92 Å, where F had 4 Ca at 2.35 Å and 6 F at 2.72 Å. At a charge of +1, it has 6 F at 2.10 to 2.91 Å, where F had 4 Ca at 2.35 Å and 6 F at 2.72 Å (of which 4 Ca are now 2.66 to 2.70 Å away). At a charge of +2, with one unpaired electron and 63% of the atoms' spin on one Se, it has 4 F at 1.98 to 2.74 Å, where F had 4 Ca at 2.35 Å and 6 F at 2.72 Å (of which 4 Ca are now 2.64 to 4.00 Å away and 3 F are now 3.56 to 3.78 Å away), and lies 1.6 Å off the site, and one Ca atom has moved 0.8 Å away from the defect's site. At a charge of +3, it has 4 F at 1.97 to 2.01 Å, where F had 4 Ca at 2.35 Å and 6 F at 2.72 Å (of which 4 Ca are now 2.70 to 4.28 Å away and 3 F are now 3.71 to 4.06 Å away), and lies 1.8 Å off the site, and one F atom has moved 1.2 Å towards the defect's site.", "At a charge of −1 the defect can capture a hole from the valence-band top, which frees 5.11 eV. The atoms then move, by 2.5 amu^½ Å in mass-weighted distance, and give 1.29 eV to phonons, so the emission peaks at 3.82 eV. Of that relaxation, 0.67 eV is the correction for the cell's size, mostly for the ions' polarisation beyond it. The motion and its forces are only those within the cell. By the forces that set off that motion, the phonons' mean energy is 46 meV, and so the Huang–Rhys factor is 28. That makes the band 0.57 eV wide at half its height in the cold, and 0.68 eV at 300 K. The two states' parabolas cross 2.8 eV up, which is the classical barrier to capture without light. Any error in HSE06's gap passes into these energies. Stiff modes rule the phonons' mean energy, so the Huang–Rhys factor is a lower bound. The hole is taken from its band's edge, though by this method it first traps itself in this crystal, by 1.76 eV, which would lower the zero-phonon line by as much. In our tests of an earlier version of this method in GaN, emission peaks were 0.15 to 0.9 eV too low, or 4 to 26% of its gap.", "At a charge of +5 the correction for the cell's size is 7.2 eV. It takes the charge as a point, and hasn't been tested here at so high a charge, so what rests on that state is less sure than usual.", "F₂ is taken as no richer than at 1000 K and 1 bar, and all else is at 0 K. With the Fermi level less than 1.86 eV above the valence-band top, or less than 0.09 eV below the conduction-band bottom, its energy is below zero, so it would form until it had pushed the Fermi level back.", "The size correction reaches 7.2 eV in the first supercell, so the energy at a charge of +5, +4 and +3 is less sure. By this method, the last hole at a charge of +5 is bound hardly more deeply, if at all, than one that traps itself in the perfect crystal, which gains 1.76 eV with its self-interaction avoided. So it may belong or pass to the host, and that charge may not be stable. The charge +2 is stable by only 0.05 eV, which is within this method's error, so it may not be stable at all. Its structure at a charge of +5 isn't described here, and may differ by bonds that are broken or made. HSE06 often makes so wide a gap too narrow, by a few tenths of an eV or, in the widest, by over 2 eV, so levels may lie further from one edge or both than is given, and one just inside the true gap may be missed. The edges' error also passes into the formation energies of charged states, and of those with a shallow or localised carrier.", "The chemical potentials rest on energies at 0 K in r²SCAN, by our DFT code, of the elements, the host and any competing phases, each relaxed within its symmetry and searched for lower magnetic states in small cells. Those phases were picked from lists of known and predicted crystals by earlier calculations and learned potentials' estimates, so one may have been missed. Unmeasured cells that seem to be only the host with a little of the guest weren't counted."], "on HSE06": ["Our DFT code then relaxed the perfect cell and seven of the defect's structures in HSE06, on the same lattice. The perfect cell's atoms hardly moved. The valence-band top is the perfect cell's highest level, moved by HSE06's step from its k-point to the true top, and the gap of 9.4 eV is HSE06's by our DFT code.", "At each structure's end our DFT code searched for a lower electronic state, with the net spin free. The atoms were held in that search, so it can miss a state that is lower only once they have moved. For the states that count it found none more than 0.03 eV lower.", "With r²SCAN, VASP also relaxed the states that are stable or nearly so in a larger supercell, of 117 atoms whose images lie 12.8 Å apart, and corrected them likewise. That changed their energies by +0.40 eV at +5, +0.27 eV at +4, +0.05 eV at +3, −0.02 eV at +2, −0.05 eV at +1, −0.08 eV at 0 and −0.05 eV at −1. HSE06 wasn't run in that cell, and its energies at those charges are given the same changes. A still larger cell might move a level by up to as much again, either way. Any other charge takes the change of the nearest one that was repeated, or of that one's earlier structure where the larger cell chose another.", "As the Fermi level rises through the gap, the defect's charge goes from +5 to +3, then +1, then 0, then −1. (+5/+3) lies 1.56 eV above the valence-band top and 7.88 eV below the conduction-band bottom. It takes more than one electron at once (negative U), and there the charge +4 lies 0.37 eV higher. (+3/+1) lies 3.02 eV above the valence-band top and 6.42 eV below the conduction-band bottom. It takes more than one electron at once, but there the charge +2 lies 0.07 eV higher, so near that a negative U isn't shown. (+1/0) lies 4.26 eV above the valence-band top and 5.18 eV below the conduction-band bottom. (0/−1) lies 5.09 eV above the valence-band top and 4.36 eV below the conduction-band bottom.", "Counting from the valence-band top, the study from r²SCAN's energies, in the same gap, has (+5/+3) at 1.38 eV; (+3/+2) at 2.84 eV; (+2/+1) at 2.94 eV; (+1/0) at 4.05 eV; (0/−1) at 5.11 eV.", "At a charge of −1, it has 4 Ca at 2.59 Å and 6 F at 2.93 to 2.98 Å, where F had 4 Ca at 2.35 Å and 6 F at 2.72 Å. At a charge of 0, with one unpaired electron and 70% of the atoms' spin on one Se, it has 4 Ca at 2.66 Å and 6 F at 2.70 to 2.94 Å, where F had 4 Ca at 2.35 Å and 6 F at 2.72 Å. At a charge of +1, it has 6 F at 2.08 to 2.91 Å, where F had 4 Ca at 2.35 Å and 6 F at 2.72 Å (of which 4 Ca are now 2.67 to 2.70 Å away). At a charge of +3, it has 4 F at 1.94 to 2.00 Å, where F had 4 Ca at 2.35 Å and 6 F at 2.72 Å (of which 4 Ca are now 2.69 to 4.28 Å away and 3 F are now 3.69 to 4.07 Å away), and lies 1.8 Å off the site, and one F atom has moved 1.2 Å towards the defect's site. At a charge of +5, it has 6 F at 1.80 to 2.08 Å, where F had 4 Ca at 2.35 Å and 6 F at 2.72 Å (of which 4 Ca are now 3.14 to 4.59 Å away and 3 F are now 4.18 to 4.36 Å away), and lies 2.1 Å off the site, and 3 F atoms have moved 1.0 Å towards the defect's site.", "The defect's own relaxation in HSE06 gained 0.07 eV at +5, 0.05 eV at +4, 0.04 eV at +3, 0.03 eV at +2, 0.02 eV at +1, 0.02 eV at 0 and 0.01 eV at −1.", "At a charge of −1 the defect can capture a hole from the valence-band top, which frees 5.09 eV. The atoms then move, by 2.6 amu^½ Å in mass-weighted distance, and give 1.35 eV to phonons, so the emission peaks at 3.74 eV. Of that relaxation, 0.67 eV is the correction for the cell's size, mostly for the ions' polarisation beyond it. The motion and its forces are only those within the cell. By the forces that set off that motion, the phonons' mean energy is 47 meV, and so the Huang–Rhys factor is 29. That makes the band 0.59 eV wide at half its height in the cold, and 0.70 eV at 300 K. The two states' parabolas cross 2.6 eV up, which is the classical barrier to capture without light. Any error in HSE06's gap passes into these energies. Stiff modes rule the phonons' mean energy, so the Huang–Rhys factor is a lower bound. This hybrid's light, as it's calculated here, wasn't checked against measurement.", "At a charge of +5 the correction for the cell's size is 5.9 eV. It takes the charge as a point, and hasn't been tested here at so high a charge, so what rests on that state is less sure than usual.", "In the study in r²SCAN, the last hole at a charge of +5 is bound hardly more deeply, if at all, than one that traps itself in the perfect crystal, which gains 1.76 eV with its self-interaction avoided. So it may belong or pass to the host, and that charge may not be stable. HSE06 often makes so wide a gap too narrow, by a few tenths of an eV or, in the widest, by over 2 eV, so levels may lie further from one edge or both than is given, and one just inside the true gap may be missed.", "At a charge of +5 it has moved so far that it is really an interstitial beside a vacancy."], "on DD-RSH-CAM": ["Our DFT code then relaxed the perfect cell and seven of the defect's structures in DD-RSH-CAM, on the same lattice. The perfect cell's atoms hardly moved. The valence-band top is the perfect cell's highest level, moved by DD-RSH-CAM's step from its k-point to the true top, and the gap of 13.3 eV is DD-RSH-CAM's by our DFT code. DD-RSH-CAM's share of exact exchange falls from 100% at short range to 46% at long range, which is the inverse of the crystal's electronic permittivity, and is half way between at 0.3 Å.", "At each structure's end our DFT code searched for a lower electronic state, with the net spin free. The atoms were held in that search, so it can miss a state that is lower only once they have moved. For the states that count it found none more than 0.03 eV lower.", "With r²SCAN, VASP also relaxed the states that are stable or nearly so in a larger supercell, of 117 atoms whose images lie 12.8 Å apart, and corrected them likewise. That changed their energies by +0.40 eV at +5, +0.27 eV at +4, +0.05 eV at +3, −0.02 eV at +2, −0.05 eV at +1, −0.08 eV at 0 and −0.05 eV at −1. DD-RSH-CAM wasn't run in that cell, and its energies at those charges are given the same changes. A still larger cell might move a level by up to as much again, either way. Any other charge takes the change of the nearest one that was repeated, or of that one's earlier structure where the larger cell chose another.", "As the Fermi level rises through the gap, the defect's charge goes from +5 to +3, then +1, then 0, then −1. (+5/+3) lies 4.21 eV above the valence-band top and 9.13 eV below the conduction-band bottom. It takes more than one electron at once (negative U), and there the charge +4 lies 0.48 eV higher. (+3/+1) lies 5.69 eV above the valence-band top and 7.65 eV below the conduction-band bottom. It takes more than one electron at once, but there the charge +2 lies 0.06 eV higher, so near that a negative U isn't shown. (+1/0) lies 6.84 eV above the valence-band top and 6.50 eV below the conduction-band bottom. (0/−1) lies 7.86 eV above the valence-band top and 5.48 eV below the conduction-band bottom.", "Counting from the valence-band top, the study from r²SCAN's energies, in HSE06's gap of 9.4 eV, has (+5/+3) at 1.38 eV; (+3/+2) at 2.84 eV; (+2/+1) at 2.94 eV; (+1/0) at 4.05 eV; (0/−1) at 5.11 eV. That puts (+5/+3) 8.06 eV, (+3/+2) 6.60 eV, (+2/+1) 6.50 eV, (+1/0) 5.40 eV and (0/−1) 4.34 eV below HSE06's conduction-band bottom.", "At a charge of −1, it has 4 Ca at 2.59 Å and 6 F at 2.94 to 3.00 Å, where F had 4 Ca at 2.35 Å and 6 F at 2.72 Å. At a charge of 0, with one unpaired electron and 73% of the atoms' spin on one Se, it has 4 Ca at 2.67 Å and 6 F at 2.74 to 2.97 Å, where F had 4 Ca at 2.35 Å and 6 F at 2.72 Å. At a charge of +1, it has 4 F at 2.04 to 2.91 Å, where F had 4 Ca at 2.35 Å and 6 F at 2.72 Å (of which 4 Ca are now 2.68 to 2.71 Å away and 2 F are now 2.93 Å away), and 2 F atoms have moved 0.6 to 0.7 Å towards the defect's site. At a charge of +3, it has 4 F at 1.89 to 1.98 Å, where F had 4 Ca at 2.35 Å and 6 F at 2.72 Å (of which 4 Ca are now 2.69 to 4.30 Å away and 3 F are now 3.69 to 4.10 Å away), and lies 1.8 Å off the site, and one F atom has moved 1.3 Å towards the defect's site. At a charge of +5, it has 5 F at 1.72 to 2.04 Å, where F had 4 Ca at 2.35 Å and 6 F at 2.72 Å (of which 4 Ca are now 3.13 to 4.56 Å away and 3 F are now 4.14 to 4.31 Å away), and lies 2.0 Å off the site, and 3 F atoms have moved 1.0 to 1.1 Å towards the defect's site.", "The defect's own relaxation in DD-RSH-CAM gained 0.46 eV at +5, 0.29 eV at +4, 0.17 eV at +3, 0.11 eV at +2, 0.06 eV at +1, 0.07 eV at 0 and 0.06 eV at −1.", "At a charge of −1 the defect can capture a hole from the valence-band top, which frees 7.86 eV. The atoms then move, by 2.5 amu^½ Å in mass-weighted distance, and give 1.37 eV to phonons, so the emission peaks at 6.49 eV. Of that relaxation, 0.70 eV is the correction for the cell's size, mostly for the ions' polarisation beyond it. The motion and its forces are only those within the cell. By the forces that set off that motion, the phonons' mean energy is 48 meV, and so the Huang–Rhys factor is 28. That makes the band 0.61 eV wide at half its height in the cold, and 0.71 eV at 300 K. The two states' parabolas cross 7.7 eV up, which is the classical barrier to capture without light. Any error in DD-RSH-CAM's gap passes into these energies. Stiff modes rule the phonons' mean energy, so the Huang–Rhys factor is a lower bound. This hybrid's light, as it's calculated here, wasn't checked against measurement.", "At a charge of +5 the correction for the cell's size is 6.2 eV. It takes the charge as a point, and hasn't been tested here at so high a charge, so what rests on that state is less sure than usual.", "In the study in r²SCAN, the last hole at a charge of +5 is bound hardly more deeply, if at all, than one that traps itself in the perfect crystal, which gains 1.76 eV with its self-interaction avoided. So it may belong or pass to the host, and that charge may not be stable. In our tests on seven alkali halides, DD-RSH-CAM's gap was within 0.45 eV of the measured one in five, and 0.8 and 1.3 eV too wide in the two fluorides. So this gap may be too wide, and levels may lie nearer one edge or both than is given.", "At a charge of +5 it has moved so far that it is really an interstitial beside a vacancy."]}, "run_times": ["HSE06 single point, with a search for lower states, in our DFT code, 2 runs (60 atoms): 194 to 1,520 s each on 8 vCPUs (AMD EPYC, Intel Xeon).", "HSE06 relaxation, with a search for lower states, in our DFT code, 8 runs (60 atoms): 82 to 1,711 s each on 8 vCPUs (AMD EPYC, Intel Xeon).", "HSE06 band edges of the host in our DFT code (3 atoms): 7 s on 16 vCPUs (AMD EPYC).", "DD-RSH-CAM single point, with a search for lower states, in our DFT code, 2 runs (60 atoms): 270 to 1,191 s each on 8 vCPUs (AMD EPYC, Intel Xeon).", "DD-RSH-CAM relaxation, with a search for lower states, in our DFT code, 9 runs (60 atoms): 139 to 2,814 s each on 8 vCPUs (AMD EPYC, Intel Xeon).", "DD-RSH-CAM band edges of the host in our DFT code (3 atoms): 8 s on 16 vCPUs (AMD EPYC).", "HSE06 single point of a reference in our DFT code, 2 runs (2 to 3 atoms): 5 to 26 s each on 8 vCPUs (AMD EPYC).", "r²SCAN single point, with a search for lower states, in our DFT code, 7 runs (60 atoms): 30 to 224 s each on 8 vCPUs (AMD EPYC, Intel Xeon).", "r²SCAN single point of a reference in our DFT code, 2 runs (2 to 3 atoms): 5 to 14 s each on 8 vCPUs (AMD EPYC, Intel Xeon).", "G₀W₀ of the host in our DFT code (3 atoms): 6 s on 16 vCPUs (AMD EPYC).", "G₀W₀ of a doped supercell in our DFT code, 4 runs (60 atoms): 52 to 56 s each on 16 vCPUs (Intel Xeon)."]}